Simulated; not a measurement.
{"step": "CCCHCCHO* → CCCHCCO* + H*", "face": "Cu(111)", "about": "Part of a network of reactions for the thermal atomic layer deposition of Cu on itself. The slab was cut from the crystal at rev-vdW-DF2's lattice (a = 3.608 Å), and is 6.2 Å thick, with its lowest 50% of atoms held. In rev-vdW-DF2's tests of this slab with Cl, CO and an adatom, a finer k-mesh than the energies' moved an energy of adsorption by up to 0.02 eV (1.4%), a wider cell (where the site was the same) by 0.03 eV (2.2%), and more held layers by 0.04 eV (3.0%), where the percentages are of those energies' mean size.", "method": "Plane-wave PAW DFT in our DFT code. rev-vdW-DF2 made the structures and vibrations, from starts that learned potentials proposed, and r²SCAN+rVV10, optB88-vdW and RPBE are single points on those structures. optB88-vdW is close kin to rev-vdW-DF2, so their agreement shows little, and RPBE has no dispersion, so it binds large fragments too weakly. A star marks what is adsorbed. Each fragment is alone in its cell on a clean face, where a film that grows is crowded and rough. Energies are electronic, with no zero-point energy unless they say so. The slab is Cu64, with its lowest 32 atoms held, in a cell of 0.90 nm² by 22.5 Å, with a dipole correction. Its k-mesh is 2×2 shifted for structures and 4×4 shifted for energies, which are extrapolated from a Gaussian smearing of 0.2 eV. Each energy had a search for lower electronic states. rev-vdW-DF2's also tested for a magnet, and the other methods have spin only where it found one. Wavenumbers are with the slab held still, so by the reduced mass the stretch of a bond to one of its atoms is too low, by up to about half where that atom is much the lighter. Reactants and products are each at their lowest found, and apart, from runs that aren't among those timed here. Atoms count as bonded within 1.22 times the sum of their covalent radii plus 0.1 Å, and hollows of different stacking aren't told apart.", "search": "The learned potential PET-MAD began 18 scans and 40 guesses with the bonds half made, and refined the lowest, which it also tried at 24 other places. Another learned potential climbed from 32 copies of the lowest tops. DFT tried 3 of the lowest paths, and a lower one may exist. Moves between sites and conformers are taken to be faster than the step. One calculator jumped between all these structures, which is the likely cause of any warning on its trajectory's energy.", "known_errors": ["Against 15 barriers of small molecules on Ru, Rh, Ir and NiAl, derived from measurements (three are those of functionals that match molecular beams, one of them RPBE), the mean absolute error was 0.41 eV (46% of the mean size) in rev-vdW-DF2, 0.50 (55%) in r²SCAN+rVV10, 0.35 (39%) in optB88-vdW and 0.16 (18%) in RPBE. On average rev-vdW-DF2 put the 7 from the gas 0.56 eV (77%) too low, the 5 splittings on the surface 0.29 eV (31%) too low and the 3 recombinations 0.28 eV (22%) too high. In rev-vdW-DF2, 29 differences between them of over 0.2 eV (0.87 on average) were 58% off, and 86% had the right sign. So rev-vdW-DF2 missed our pass mark (0.2 eV and 25%, with differences under 50% off and 85% right in sign). RPBE met it. Trends between faces are barely tested. No measured case had a halogen, a precursor or a large ligand, or was on Mo or a silicide.", "A random 162 steps were searched again on PET-MAD alone, about three times as hard and from another seed. In rev-vdW-DF2 its top was over 0.1 eV lower (about 14% of a typical barrier) in 24, and that much higher in 11. Only 10 of the lower ones were converged saddles that lead to the products, and those were at most 0.5 eV lower.", "As a test of the program alone, VASP made r²SCAN+rVV10 single points on the same structures for 1099 steps of smaller fragments without spin. Its barriers differed from our DFT code's by a mean 0.004 eV (0.6% of their mean size), and by at most 0.03."], "outcome": "The top is a saddle that was converged on DFT's forces, with a negative curvature along its mode. DFT relaxations from its two sides gave the structures before and after it. Those could stop at 0.05 eV/Å, so either may be a shelf and no true minimum.", "top_above_the_reactants_eV": {"rev-vdW-DF2": 1.01, "r²SCAN+rVV10": 0.91, "optB88-vdW": 1.15, "RPBE": 1.08, "range": "0.24 eV, 23% of their mean size (0.24 eV without RPBE)"}, "reaction_energy_eV": {"rev-vdW-DF2": 0.55, "r²SCAN+rVV10": 0.55, "optB88-vdW": 0.57, "RPBE": 0.35, "range": "0.22 eV, 44% of their mean size (0.02 eV without RPBE)", "signs": "agree"}, "rates": {"about": "By transition-state theory, at kT/h over the highest in free energy of the top and the two sides, with no tunnelling, diffusion or count of equivalent paths. Where two fragments meet, a constant is per site, and is to be multiplied by both coverages. The adsorbate's atoms vibrate harmonically on a rigid slab, with imaginary modes and those under 50 cm⁻¹ raised to that, which understates the entropy of what is loosely bound.", "°C": [200, 300, 400], "forward": {"rev-vdW-DF2_zero_point_change_to_the_top_eV": -0.19, "rev-vdW-DF2_prefactor_over_the_top_at_300_°C_per_s": "2.5e+13", "log10_rate_constant_per_s": {"rev-vdW-DF2": [4.5, 6.2, 7.3], "r²SCAN+rVV10": [5.6, 7.1, 8.1], "optB88-vdW": [3.0, 4.9, 6.3], "RPBE": [3.9, 5.6, 6.8], "range": [2.6, 2.2, 1.8], "range_without_RPBE": [2.6, 2.2, 1.8]}}, "backward": {"rev-vdW-DF2_zero_point_change_to_the_top_eV": -0.06, "rev-vdW-DF2_prefactor_over_the_top_at_300_°C_per_s": "4.5e+12", "log10_rate_constant_per_s": {"rev-vdW-DF2": [8.3, 9.1, 9.7], "r²SCAN+rVV10": [9.4, 10.0, 10.5], "optB88-vdW": [7.1, 8.1, 8.8], "RPBE": [5.6, 6.9, 7.8], "range": [3.8, 3.1, 2.7], "range_without_RPBE": [2.3, 1.9, 1.7]}}}, "in_rev-vdW-DF2": {"apart": {"CCCHCCHO*": "C to 3 Cu; C to 1 Cu; C to 2 Cu; O to 1 Cu", "CCCHCCO*": "C to 3 Cu; C to 1 Cu (×2)", "H*": "H to 3 Cu"}, "along_the_path": {"before": {"eV_against_the_top_on_the_structures_mesh": -0.54, "parting_C6–H7_Å": 1.14, "bonded": "C to 3 Cu; C to 1 Cu; C to 2 Cu"}, "top": {"eV_against_the_top_on_the_structures_mesh": 0.0, "parting_C6–H7_Å": 1.71, "bonded": "C to 3 Cu; C to 1 Cu (×3); C to 2 Cu; H to 2 Cu"}, "after": {"eV_against_the_top_on_the_structures_mesh": -0.34, "parting_C6–H7_Å": 2.6, "bonded": "C to 3 Cu; C to 2 Cu (×2); C to 1 Cu; H to 3 Cu"}}, "at_the_top": {"bonds_to_the_slab_Å": {"C1–Cu(s)": [1.91, 2.09, 2.09], "C2–Cu(s)": [2.19], "C3–Cu(s)": [2.37], "C5–Cu(s)": [1.99, 2.17], "C6–Cu(s)": [2.29], "H7–Cu(s)": [1.67, 1.79]}, "own_bonds_Å": {"C1–C2": 1.28, "C2–C3": 1.4, "C3–H4": 1.1, "C3–C5": 1.42, "C5–C6": 1.42, "C6–O8": 1.19}, "bader_charge_e": -1.14, "bader_charges_e": {"C1": -0.3, "C2": -0.39, "C3": 0.03, "H4": 0.08, "C5": -0.23, "C6": 0.89, "H7": -0.18, "O8": -1.04}, "work_function_eV": {"clean": 5.02, "with_it": 5.05}, "d_band_centre_of_the_bonded_atoms_when_clean_eV": -2.44, "largest_move_of_a_slab_atom_Å": 0.14, "wavenumbers_cm-1": "682i 51 104 132 192 232 264 271 296 357 385 452 522 621 758 773 974 1024 1165 1269 1318 1785 1816 3023", "structure_Å": "C1 0.00 0.00 1.37; C2 -1.15 -0.37 1.80; C3 -2.37 -0.84 2.30; H4 -2.37 -1.50 3.17; C5 -3.59 -0.47 1.66; C6 -4.79 -0.98 2.23; H7 -6.07 -0.68 1.13; O8 -5.29 -1.26 3.27; Cu(s) -0.02 -1.60 0.03; Cu(s) -1.32 0.79 -0.05; Cu(s) 1.28 0.70 0.13; Cu(s) -2.65 -1.61 0.07; Cu(s) -3.83 0.71 0.09; Cu(s) -5.20 -1.61 0.07; Cu(s) -6.41 0.67 0.01"}}, "run_times": ["a search for a fragment's poses with the learned potential PET-MAD (72 atoms): 657 s on 16 vCPUs (AMD EPYC).", "a search for a step's saddles with the learned potential PET-MAD (72 atoms): 1,822 s on 16 vCPUs (Intel Xeon).", "rev-vdW-DF2 search for a saddle and its ends in our DFT code, with the learned potential PET-MAD choosing the steps, 2 runs (72 atoms): 354 to 397 s each on 16 vCPUs (AMD EPYC).", "rev-vdW-DF2 relaxation of a slab in our DFT code (64 atoms): 33 s on 16 vCPUs (AMD EPYC).", "rev-vdW-DF2 single point on a slab in our DFT code, with a search for lower electronic states, 3 runs (64 to 72 atoms): 61 to 339 s each on 16 vCPUs (AMD EPYC, Intel Xeon).", "r²SCAN+rVV10 single point on a slab in our DFT code, with a search for lower electronic states, 2 runs (64 to 72 atoms): 156 to 502 s each on 16 vCPUs (AMD EPYC, Intel Xeon).", "optB88-vdW single point on a slab in our DFT code, with a search for lower electronic states, 2 runs (64 to 72 atoms): 51 to 130 s each on 16 vCPUs (AMD EPYC, Intel Xeon).", "RPBE single point on a slab in our DFT code, with a search for lower electronic states, 2 runs (64 to 72 atoms): 42 to 93 s each on 16 vCPUs (AMD EPYC, Intel Xeon).", "searches for saddles and their ends with a learned potential, and not DFT (72 atoms): 21 s on one shared H100.", "rev-vdW-DF2 force constants of an adsorbate by finite differences in our DFT code, 2 runs (72 atoms): 443 to 966 s each on 16 vCPUs (Intel Xeon)."]}